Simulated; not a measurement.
{"formula": "Ag2HgSnSe3S", "space_group": "Cm", "property": "point defect", "of": {"defect": "S vacancy"}, "method": {"name": "HSE06 supercell at one k-point, with the atoms held where r²SCAN+rVV10 left them after a search in PBEsol, and corrected for its size", "program": "VASP 6.6.1, with our DFT code for the band gap and the permittivities, and pydefect 0.10.1 for the correction", "known_error": "Seven anion vacancies' levels were 0.5 eV from measured ones on average."}, "notes": ["Only the nearest neighbours are listed, so longer bonds may be left out.", "The remaining notes are on the crystal's structure and ground state.", "The ground state's two gaps alone don't show whether spin–orbit coupling has inverted the bands.", "r²SCAN+rVV10 puts Cu's and Ag's filled d levels too high, so such a compound's gap is typically 0.6 to 1.1 eV too narrow, and can close."], "caution": "Some of these results are doubtful; see the notes after them.", "values": {"host_band_gap_eV": 0.6, "stable_charges": [2, 0], "further_charges_may_be_stable": true, "transition_levels": [{"charges": "+2/0", "above_valence_band_eV": 0.25, "below_conduction_band_eV": 0.35}]}, "structure": {"cell": {"a": 8.322, "b": 8.426, "c": 7.347, "beta": 124.2}, "sites": [["Ag", "4b", 0, 0.2289, 0], ["Hg", "2a", 0.5324, 0, 0.4838], ["Sn", "2a", 1.0208, 0, 0.4839], ["Se", "2a", 0.6487, 0, 0.2159], ["Se", "4b", 0.1242, 0.2418, 0.7356], ["S", "2a", 0.146, 0, 0.2554]], "relaxed_in": "r²SCAN+rVV10", "starting_structure": "a calculated one from the Open Quantum Materials Database"}, "ground_state": {"method": "r²SCAN+rVV10", "program": "our DFT code", "energy_above_hull_meV_per_atom": 24, "magnetic_order": "none"}, "notes_on_the_results": {"notes": ["Charges from +2 to 0 were calculated, in a supercell of 48 atoms whose images lie 11.2 Å apart. There, at one mean-value k-point, away from Γ, VASP relaxed seven defect structures with PBEsol, and then, with r²SCAN+rVV10, the best at each charge that the defect held. A relaxation stops, often at its first step in the second functional, once it is predicted to gain under 4 meV more in the first or 8 meV in the second, and that gain is counted. One that runs out of steps may have up to 50 meV left. The size correction (after Kumagai and Oba) uses a static permittivity taken as 12.3 to 18.3 by axis. In our DFT code's perturbation theory with r²SCAN a polar vibration is too near zero in frequency to fix the permittivity, and that vibration is taken as real and very soft. That functional gives this crystal a direct gap of only 0.14 eV, so the permittivity is a rough one, from a coarse k-mesh that avoids the points of high symmetry.", "VASP then ran HSE06 on three of the defect's structures and on the perfect cell, with the atoms held. Those are the states that were stable in r²SCAN or might become so, and the hybrid hasn't tested any other charge. The valence-band top is the perfect cell's highest level, moved by r²SCAN's step from its k-point to the true top, and the gap of 0.6 eV is HSE06's by our DFT code. These values leave out spin–orbit coupling, which narrows the ground state's gap by 0.03 eV.", "As the Fermi level rises through the gap, the defect's charge goes from +2 to 0. (+2/0) lies 0.25 eV above the valence-band top and 0.35 eV below the conduction-band bottom. It takes more than one electron at once (negative U), and there the charge +1 lies at most 0.25 eV higher (as 0 with a free hole). No negative state was found to be stable in the gap.", "Counting from the valence-band top, the study from r²SCAN+rVV10's energies, in the same gap, has (+2/0) at 0.15 eV.", "At a charge of +2, one Sn atom nearby moves 1.1 Å away from the site, and then has 3 Se at 2.51 Å and 1 Ag at 3.01 Å. At a charge of 0, its nearest Sn (at first 2.42 Å away) moves about 0.6 Å inwards, its 2 nearest Ag (at first 2.48 Å away) move about 0.75 Å outwards, and its nearest Hg (at first 2.66 Å away) moves about 0.65 Å outwards.", "No run was made at a negative charge, since the search stops where PBEsol shows no level of the defect's own for more electrons, so such a state isn't ruled out. That near the valence-band top, and at so high a charge, (+2/0) may not lie in the gap at all, given the error of the correction for the cell's size."]}, "run_times": {"this_property": ["Our DFT code, r²SCAN single point, 2 runs (8 atoms): 13 s (45 k-points) and 33 s (180 k-points) on 4 vCPUs (AMD EPYC).", "Our DFT code, r²SCAN single point with band energies (8 atoms, 120 k-points, bands at 172 k-points): 24 s on 16 vCPUs (AMD EPYC).", "Our DFT code, r²SCAN single point with band energies (8 atoms, 120 k-points, bands at 5 k-points): 25 s on 4 vCPUs (AMD EPYC).", "Our DFT code, HSE06 single point with band energies, 2 runs (8 atoms, 75 k-points): 2.0 min (bands at 1 k-point) and 2.6 min (bands at 5 k-points) on 16 vCPUs.", "Our DFT code, HSE06 single point (8 atoms, 75 k-points): 5.1 min on 16 vCPUs (AMD EPYC 7571).", "Our DFT code, r²SCAN single point with band energies (8 atoms, 100 k-points, bands at 4 k-points): 12 s on 4 vCPUs (Intel Xeon 6975P-C).", "Our DFT code, r²SCAN DFPT permittivity and Born charges with their ground state (8 atoms, 45 k-points): 13 min on 4 vCPUs (Intel Xeon 6975P-C).", "Our DFT code, r²SCAN DFPT Γ-point phonons with their ground state (8 atoms, 45 k-points): 60 min on 4 vCPUs (Intel Xeon).", "pydefect, finite-size charge corrections, 8 runs: 1 to 2 s each on 4 vCPUs, summing to 15 s.", "Its runs, timed or not, include those on the perfect crystal, and the semilocal search for the defect's structures."]}}